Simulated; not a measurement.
{"step": "Al(C2H5)3I* → Al(C2H5)2I* + C2H5*", "face": "η₂-CuAl(001)", "about": "Part of a network of reactions for the thermal atomic layer deposition of CuAl on itself. The slab was cut from the crystal at rev-vdW-DF2's lattice (a = 12.064, b = 4.085, c = 6.914 Å), and is 11.3 Å thick, with its lowest 70% of atoms held and Al and Cu outermost. That cell is monoclinic, with β = 124.9°. In rev-vdW-DF2 it had the lowest surface energy of 43 endings of 6 low-index faces that aren't polar, each in its smallest cell, at chemical potentials midway between those of the film's equilibria with its two neighbouring solids. In rev-vdW-DF2's tests of this slab with Cl, CO and an adatom, a finer k-mesh than the energies' moved an energy of adsorption by up to 0.02 eV (1.6%), a wider cell (where the site was the same) by 0.01 eV (1.1%), and more held layers by 0.05 eV (3.6%), where the percentages are of those energies' mean size. The film is taken to be this form of the crystal, though it may grow in another, or be amorphous.", "method": "Plane-wave PAW DFT in our DFT code. rev-vdW-DF2 made the structures and vibrations, from starts that learned potentials proposed, and r²SCAN+rVV10, optB88-vdW and RPBE are single points on those structures. optB88-vdW is close kin to rev-vdW-DF2, so their agreement shows little, and RPBE has no dispersion, so it binds large fragments too weakly. A star marks what is adsorbed. Each fragment is alone in its cell on a clean face, where a film that grows is crowded and rough. Energies are electronic, with no zero-point energy unless they say so. The slab is Al60Cu55, with its lowest 80 atoms held, in a cell of 1.23 nm² by 32.5 Å, with a dipole correction. Its k-mesh is 2×2 shifted for structures and 3×3 shifted for energies, which are extrapolated from a Gaussian smearing of 0.2 eV. Each energy had a search for lower electronic states. rev-vdW-DF2's also tested for a magnet, and the other methods have spin only where it found one. Wavenumbers are with the slab held still, so by the reduced mass the stretch of a bond to one of its atoms is too low, by up to about half where that atom is much the lighter. Reactants and products are each at their lowest found, and apart, from runs that aren't among those timed here. Atoms count as bonded within 1.22 times the sum of their covalent radii plus 0.1 Å, and hollows of different stacking aren't told apart.", "search": "The learned potential PET-MAD began 18 scans and 40 guesses with the bonds half made, and refined the lowest, which it also tried at 24 other places. Another learned potential climbed from 32 copies of the lowest tops. DFT tried 3 of the lowest paths, and a lower one may exist. Moves between sites and conformers are taken to be faster than the step. One calculator jumped between all these structures, which is the likely cause of any warning on its trajectory's energy.", "known_errors": ["Against 15 barriers of small molecules on Ru, Rh, Ir and NiAl, derived from measurements (three are those of functionals that match molecular beams, one of them RPBE), the mean absolute error was 0.41 eV (46% of the mean size) in rev-vdW-DF2, 0.50 (55%) in r²SCAN+rVV10, 0.35 (39%) in optB88-vdW and 0.16 (18%) in RPBE. On average rev-vdW-DF2 put the 7 from the gas 0.56 eV (77%) too low, the 5 splittings on the surface 0.29 eV (31%) too low and the 3 recombinations 0.28 eV (22%) too high. In rev-vdW-DF2, 29 differences between them of over 0.2 eV (0.87 on average) were 58% off, and 86% had the right sign. So rev-vdW-DF2 missed our pass mark (0.2 eV and 25%, with differences under 50% off and 85% right in sign). RPBE met it. Trends between faces are barely tested. No measured case had a halogen, a precursor or a large ligand, or was on Mo or a silicide.", "In all 26 whole reactions that were checked against tabulated enthalpies (of metal halides, carbonyls and RuO₄), all four methods put the way from the gaseous precursor to the film too far uphill, by a mean 1.6 to 1.9 eV a molecule (47% to 57% of the mean size). Their spread doesn't show this error, and how it's shared among the steps is unknown.", "A random 162 steps were searched again on PET-MAD alone, about three times as hard and from another seed. In rev-vdW-DF2 its top was over 0.1 eV lower (about 14% of a typical barrier) in 24, and that much higher in 11. Only 10 of the lower ones were converged saddles that lead to the products, and those were at most 0.5 eV lower.", "As a test of the program alone, VASP made r²SCAN+rVV10 single points on the same structures for 1099 steps of smaller fragments without spin. Its barriers differed from our DFT code's by a mean 0.004 eV (0.6% of their mean size), and by at most 0.03."], "outcome": "The top is a saddle that was converged on DFT's forces, with a negative curvature along its mode. DFT relaxations from its two sides gave the structures before and after it. Those could stop at 0.05 eV/Å, so either may be a shelf and no true minimum.", "top_above_the_reactants_eV": {"rev-vdW-DF2": 0.38, "r²SCAN+rVV10": 0.51, "optB88-vdW": 0.37, "RPBE": 0.3, "range": "0.21 eV, 54% of their mean size (0.14 eV without RPBE)"}, "reaction_energy_eV": {"rev-vdW-DF2": -0.79, "r²SCAN+rVV10": -0.77, "optB88-vdW": -0.76, "RPBE": -0.62, "range": "0.17 eV, 23% of their mean size (0.03 eV without RPBE)", "signs": "agree"}, "rates": {"about": "By transition-state theory, at kT/h over the highest in free energy of the top and the two sides, with no tunnelling, diffusion or count of equivalent paths. Where two fragments meet, a constant is per site, and is to be multiplied by both coverages. The adsorbate's atoms vibrate harmonically on a rigid slab, with imaginary modes and those under 50 cm⁻¹ raised to that, which understates the entropy of what is loosely bound.", "°C": [200, 300, 400], "forward": {"rev-vdW-DF2_zero_point_change_to_the_top_eV": -0.03, "rev-vdW-DF2_prefactor_over_the_top_at_300_°C_per_s": "1.7e+13", "log10_rate_constant_per_s": {"rev-vdW-DF2": [9.5, 10.2, 10.7], "r²SCAN+rVV10": [8.1, 9.1, 9.7], "optB88-vdW": [9.6, 10.3, 10.7], "RPBE": [10.3, 10.9, 11.3], "range": [2.2, 1.8, 1.6], "range_without_RPBE": [1.5, 1.2, 1.0]}}, "backward": {"rev-vdW-DF2_zero_point_change_to_the_top_eV": 0.0, "rev-vdW-DF2_prefactor_over_the_top_at_300_°C_per_s": "2.1e+13", "log10_rate_constant_per_s": {"rev-vdW-DF2": [0.8, 3.0, 4.5], "r²SCAN+rVV10": [-0.3, 2.1, 3.8], "optB88-vdW": [1.3, 3.4, 4.9], "RPBE": [3.5, 5.2, 6.4], "range": [3.8, 3.1, 2.6], "range_without_RPBE": [1.6, 1.3, 1.1]}}}, "in_rev-vdW-DF2": {"apart": {"Al(C2H5)3I*": "C to 1 Al; I to 1 Al", "Al(C2H5)2I*": "Al to 1 Al and 1 Cu; C to 1 Al; I to 1 Al", "C2H5*": "C to 1 Al"}, "along_the_path": {"before": {"eV_against_the_top_on_the_structures_mesh": -0.27, "parting_Al1–C2_Å": 2.42, "bonded": "C to 1 Al; I to 1 Al"}, "top": {"eV_against_the_top_on_the_structures_mesh": 0.0, "parting_Al1–C2_Å": 3.13, "bonded": "C to 1 Al; I to 1 Al"}, "after": {"eV_against_the_top_on_the_structures_mesh": -1.0, "parting_Al1–C2_Å": 3.82, "bonded": "Al to 2 Al and 1 Cu; C to 1 Al (×2); I to 1 Al"}}, "at_the_top": {"bonds_to_the_slab_Å": {"C2–Al(s)": [2.0], "I23–Al(s)": [2.91]}, "own_bonds_Å": {"C2–C5": 1.53, "Al1–C9": 1.97, "C9–C12": 1.54, "Al1–C16": 1.97, "C16–C19": 1.53, "Al1–I23": 2.63}, "bader_charge_e": -0.85, "bader_charges_e": {"Al1": 2.09, "C2": -0.61, "C5": 0.03, "C9": -0.66, "C12": 0.03, "C16": -0.67, "C19": 0.03, "I23": -0.76}, "work_function_eV": {"clean": 4.09, "with_it": 3.78}, "largest_move_of_a_slab_atom_Å": 0.33, "wavenumbers_cm-1": "73i 24 26 36 43 52 56 66 73 83 89 105 110 132 180 200 214 219 223 260 304 452 519 560 620 629 644 864 880 890 907 925 935 968 986 995 1104 1154 1170 1193 1202 1213 1344 1353 1362 1367 1385 1396 1424 1433 1439 1445 1447 1459 2806 2875 2883 2902 2907 2922 2924 2926 2944 2956 2968 2969 2977 2978 2990", "structure_Å": "Al1 0.00 0.00 3.52; C2 2.85 0.15 2.23; H3 2.27 -0.66 2.72; H4 2.29 1.10 2.38; C5 4.23 0.24 2.86; H6 4.21 0.44 3.94; H7 4.80 -0.69 2.70; H8 4.81 1.06 2.40; C9 1.09 0.02 5.15; H10 1.85 0.82 5.09; H11 1.66 -0.92 5.23; C12 0.20 0.22 6.39; H13 -0.54 -0.59 6.50; H14 -0.35 1.17 6.36; H15 0.79 0.23 7.32; C16 -1.39 -1.38 3.26; H17 -2.06 -1.20 4.12; H18 -2.00 -1.19 2.36; C19 -0.88 -2.83 3.29; H20 -1.72 -3.55 3.29; H21 -0.25 -3.05 2.42; H22 -0.28 -3.04 4.19; I23 -0.70 2.47 2.93; Al(s) 2.63 -0.32 0.29; Al(s) -0.91 1.67 0.13"}}, "run_times": ["a search for a fragment's poses with the learned potential PET-MAD (138 atoms): 2,154 s on 16 vCPUs (Intel Xeon).", "a search for a step's saddles with the learned potential PET-MAD (138 atoms): 1,823 s on 16 vCPUs (AMD EPYC).", "rev-vdW-DF2 search for a saddle and its ends in our DFT code, with the learned potential PET-MAD choosing the steps, 2 runs (138 atoms): 1,073 to 1,843 s each on 16 vCPUs (AMD EPYC, Intel Xeon).", "rev-vdW-DF2 relaxation of a slab in our DFT code (115 atoms): 109 s on 16 vCPUs (Intel Xeon).", "rev-vdW-DF2 single point on a slab in our DFT code, with a search for lower electronic states, 3 runs (115 to 138 atoms): 58 to 1,017 s each on 16 vCPUs (Intel Xeon).", "r²SCAN+rVV10 single point on a slab in our DFT code, with a search for lower electronic states, 2 runs (115 to 138 atoms): 227 to 390 s each on 16 vCPUs (AMD EPYC, Intel Xeon).", "optB88-vdW single point on a slab in our DFT code, with a search for lower electronic states, 2 runs (115 to 138 atoms): 67 to 148 s each on 16 vCPUs (AMD EPYC, Intel Xeon).", "RPBE single point on a slab in our DFT code, with a search for lower electronic states, 2 runs (115 to 138 atoms): 68 to 221 s each on 16 vCPUs (Intel Xeon).", "searches for saddles and their ends with a learned potential, and not DFT (138 atoms): 10 s on one shared H100.", "rev-vdW-DF2 force constants of an adsorbate by finite differences in our DFT code, 4 runs (138 atoms): 888 to 2,734 s each on 16 vCPUs (AMD EPYC)."]}